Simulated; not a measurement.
{"material": "amorphous Mg₀.₆Si₀.₄O₁.₀₂N₀.₂₅ on SiGe", "family": "amorphous insulators on silicon, germanium and other cubic channels", "design": {"channel": "SiGe", "host": "Mg", "guest": "Si", "share": 0.4, "nitrogen": 0.2}, "what": "one periodic stack of amorphous Mg₀.₆Si₀.₄O₁.₀₂N₀.₂₅ and SiGe(001), with two interfaces", "formula": "Mg39Ge44N20O77Si70", "method": "A stack is periodic, with two abrupt interfaces on SiGe(001), and has no native oxide, interlayer, hydrogen or fixed charge. The insulator has just enough extra anions to take the electrons of the faces' cut bonds. The channel is an unstrained, ordered cell of eight atoms, and not a random alloy. The insulator was melted and quenched between the faces by the learned potential PET-MAD, with every mass set to 25 u, under restraints that keep the channel whole, its back bonds free of anions, the anions apart and the film unpolarised. Then r²SCAN relaxed it for up to about eight steps at one k-point, with the channel's inner planes held, and lined up the two sides by the potentials at their atoms. The insulator's edges are medians over 6 cells of the glass alone, which PET-MAD quenched and r²SCAN relaxed. They are from PBE0 with 1/ε∞ of exact exchange, in one snapshot of PET-MAD's zero-point and 300 K vibrations. The channel's edges are HSE06's at r²SCAN's lattice, with the valence edge raised as spin–orbit coupling raises r²SCAN's. The code is our DFT code, but for the channel's lattice and spin–orbit shift and the glass's ε∞, which are VASP's.", "check_against_measurements": {"summary": "This method failed its check, against internal photoemission from one group on 12 channels and photoemission from seven groups on silicon. Between channels, a change in the insulator's conduction edge over the channel's valence edge was 0.68 eV off (root mean square), where 0.5 was allowed and predicting no change gives 0.70. A change of insulator was 0.69 eV off for electrons, against 0.64, and 0.87 for holes, against 0.92. Without silica, both were about twice as far off as predicting no change. Against internal photoemission, the conduction edges of insulators other than silica lay 0.5 eV too low on silicon, on average, and 0.5 eV too high on germanium. Barriers for holes were 0.7 eV too high on average, and Al₂O₃'s and HfO₂'s on silicon 0.9 to 2.3 eV too high. Nine of the alloy channels weren't compared, SiGe among them. The channel's gap, which the barrier for electrons subtracts, is unchecked, as are the density, the permittivity and the bonds.", "properties": {}}, "caveats": ["The potential feels no long-range field, and it sets where the ions near the interface end up, and so the interface's dipole. Melting eight pairs again in r²SCAN moved their mean barriers by up to 0.7 eV, and the standard errors leave that out.", "A stack has a gap if r²SCAN gives it over 0.3 eV at its one k-point. The others are averaged in, and the mean is unsound if they are the majority.", "By our own rule, a cell is partly crystallised if its cations' strongest Bragg peak is over half a perfect crystal's. Glassy ones have 0.15 to 0.4 of it, and some lie between.", "The hybrid's gaps of these glasses can miss those of real films by about 2 eV either way. Silica's is 9.9 eV against a measured 8.9 (Afanas'ev and Stesmans, 2000)."], "this_stack": {"electron_barrier_ev": 1.946, "hole_barrier_ev": 2.949, "r2scan_gap_at_one_k_point_ev": 0.881}, "mean_of_all_stacks": {"electron_barrier_ev": null, "hole_barrier_ev": null, "percent_with_a_gap": 30.0}, "partly_crystallised": false, "strongest_bragg_peak_of_the_cations": 0.152, "mean_atom_of_the_channel_faces": {"bonds_to_insulator_anions": 1.938, "bonds_to_insulator_cations": 0.312, "bonds_along_the_face": 0.0, "share_with_under_four_bonds": 0.062}, "largest_force_left_ev_angstrom": 0.123, "quench_ps": 14.4, "structure_from_learned_potential": {"lattice_angstrom": [[11.106, 0.0, 0.0], [0.0, 11.106, 0.0], [0.0, 0.0, 32.223]], "sites_fractional": [["Si", 0.99, 0.0053, 0.4298], ["Ge", 0.196, 0.219, 0.4381], ["Si", 0.0182, 0.524, 0.4307], ["Ge", 0.221, 0.7215, 0.4265], ["Si", 0.5195, 0.0196, 0.4306], ["Ge", 0.739, 0.2358, 0.4283], ["Si", 0.4863, 0.4812, 0.4377], ["Ge", 0.7808, 0.8127, 0.4389], ["Si", 0.1117, 0.3745, 0.3888], ["Ge", 0.3706, 0.1289, 0.3931], ["Si", 0.1159, 0.8788, 0.3885], ["Ge", 0.3855, 0.6199, 0.3906], ["Si", 0.6193, 0.3831, 0.3908], ["Ge", 0.8826, 0.1305, 0.3836], ["Si", 0.6258, 0.8826, 0.3881], ["Ge", 0.8767, 0.6439, 0.3937], ["Si", 0.0046, 0.2539, 0.3426], ["Ge", 0.2485, 0.0017, 0.3468], ["Si", 0.0013, 0.7502, 0.3451], ["Ge", 0.248, 0.4973, 0.3466], ["Si", 0.4996, 0.2526, 0.3472], ["Ge", 0.7488, 0.0021, 0.3437], ["Si", 0.5062, 0.7502, 0.3465], ["Ge", 0.7499, 0.509, 0.3485], ["Si", 0.1223, 0.125, 0.3016], ["Ge", 0.3778, 0.375, 0.3016], ["Si", 0.1223, 0.625, 0.3016], ["Ge", 0.3778, 0.875, 0.3016], ["Si", 0.6223, 0.125, 0.3016], ["Ge", 0.8778, 0.375, 0.3016], ["Si", 0.6223, 0.625, 0.3016], ["Ge", 0.8778, 0.875, 0.3016], ["Si", 0.0027, 0.0, 0.2585], ["Ge", 0.2472, 0.25, 0.2585], ["Si", 0.0027, 0.5, 0.2585], ["Ge", 0.2472, 0.75, 0.2585], ["Si", 0.5027, 0.0, 0.2585], ["Ge", 0.7472, 0.25, 0.2585], ["Si", 0.5027, 0.5, 0.2585], ["Ge", 0.7472, 0.75, 0.2585], ["Si", 0.1223, 0.375, 0.2154], ["Ge", 0.3778, 0.125, 0.2154], ["Si", 0.1223, 0.875, 0.2154], ["Ge", 0.3778, 0.625, 0.2154], ["Si", 0.6223, 0.375, 0.2154], ["Ge", 0.8778, 0.125, 0.2154], ["Si", 0.6223, 0.875, 0.2154], ["Ge", 0.8778, 0.625, 0.2154], ["Si", 0.0027, 0.25, 0.1723], ["Ge", 0.2472, 0.0, 0.1723], ["Si", 0.0027, 0.75, 0.1723], ["Ge", 0.2472, 0.5, 0.1723], ["Si", 0.5027, 0.25, 0.1723], ["Ge", 0.7472, 0.0, 0.1723], ["Si", 0.5027, 0.75, 0.1723], ["Ge", 0.7472, 0.5, 0.1723], ["Si", 0.1223, 0.125, 0.1292], ["Ge", 0.3778, 0.375, 0.1292], ["Si", 0.1223, 0.625, 0.1292], ["Ge", 0.3778, 0.875, 0.1292], ["Si", 0.6223, 0.125, 0.1292], ["Ge", 0.8778, 0.375, 0.1292], ["Si", 0.6223, 0.625, 0.1292], ["Ge", 0.8778, 0.875, 0.1292], ["Si", 0.0145, 0.9957, 0.0857], ["Ge", 0.2416, 0.2506, 0.0842], ["Si", 0.9984, 0.5052, 0.0865], ["Ge", 0.2486, 0.7501, 0.0849], ["Si", 0.5038, 0.0052, 0.0869], ["Ge", 0.7474, 0.2531, 0.0822], ["Si", 0.5076, 0.4975, 0.0854], ["Ge", 0.7472, 0.7527, 0.0884], ["Si", 0.1104, 0.3819, 0.0422], ["Ge", 0.3887, 0.1335, 0.0429], ["Si", 0.1401, 0.8811, 0.0382], ["Ge", 0.3951, 0.6369, 0.0443], ["Si", 0.6244, 0.3881, 0.0361], ["Ge", 0.8983, 0.1291, 0.0448], ["Si", 0.6263, 0.8801, 0.0463], ["Ge", 0.8785, 0.6365, 0.0451], ["Si", 0.0025, 0.2509, 0.9946], ["Ge", 0.3215, 0.972, 0.9957], ["Si", 0.9918, 0.7693, 0.0021], ["Ge", 0.2703, 0.4926, 0.0072], ["Si", 0.4799, 0.2749, 0.996], ["Ge", 0.7854, 0.9788, 0.0069], ["Si", 0.5176, 0.7615, 1.0], ["Ge", 0.7225, 0.5632, 0.9977], ["O", 0.5735, 0.5498, 0.7102], ["O", 0.162, 0.7786, 0.587], ["O", 0.4355, 0.3559, 0.6103], ["Mg", 0.3353, 0.3087, 0.6551], ["O", 0.7977, 0.2376, 0.4804], ["O", 0.2297, 0.7479, 0.9122], ["O", 0.4031, 0.7319, 0.5117], ["Mg", 0.3126, 0.8587, 0.5443], ["O", 0.044, 0.5261, 0.7016], ["Si", 0.7779, 0.4804, 0.91], ["O", 0.0194, 0.4133, 0.5512], ["O", 0.4196, 0.2753, 0.5307], ["O", 0.3082, 0.0449, 0.9399], ["Si", 0.8754, 0.9595, 0.7127], ["Mg", 0.8089, 0.2361, 0.7187], ["Mg", 0.9889, 0.0196, 0.7818], ["O", 0.4686, 0.0637, 0.883], ["O", 0.8094, 0.0172, 0.8142], ["Mg", 0.1047, 0.2951, 0.7991], ["O", 0.4626, 0.9524, 0.4691], ["O", 0.5502, 0.3577, 0.838], ["Mg", 0.532, 0.3491, 0.8991], ["Si", 0.6394, 0.3423, 0.7979], ["Mg", 0.1945, 0.5708, 0.6703], ["Si", 0.6642, 0.4949, 0.5749], ["Si", 0.4993, 0.2782, 0.573], ["O", 0.8373, 0.1723, 0.8799], ["Si", 0.5401, 0.7876, 0.8316], ["Mg", 0.4724, 0.5097, 0.808], ["O", 0.9621, 0.7786, 0.6365], ["O", 0.8685, 0.0016, 0.6637], ["Si", 0.878, 0.9333, 0.9331], ["O", 0.3614, 0.3674, 0.9848], ["N", 0.99, 0.6541, 0.5434], ["Mg", 0.3226, 0.3178, 0.7539], ["O", 0.6227, 0.3553, 0.564], ["N", 0.6752, 0.4884, 0.7849], ["Si", 0.5282, 0.1735, 0.7278], ["Si", 0.5647, 0.7501, 0.5904], ["Mg", 0.0568, 0.6323, 0.8193], ["O", 0.7519, 0.2473, 0.8034], ["O", 0.1426, 0.3348, 0.7404], ["Mg", 0.7956, 0.6977, 0.5324], ["Si", 0.8433, 0.1565, 0.8304], ["O", 0.2008, 0.7267, 0.8249], ["Si", 0.0321, 0.444, 0.8729], ["Si", 0.4291, 0.5747, 0.7194], ["O", 0.8897, 0.4365, 0.8811], ["Mg", 0.8415, 0.8881, 0.6052], ["Mg", 0.5532, 0.8512, 0.5061], ["O", 0.1609, 0.0772, 0.7057], ["Si", 0.0758, 0.3827, 0.6992], ["N", 0.5242, 0.2035, 0.9515], ["Mg", 0.685, 0.0203, 0.6697], ["O", 0.4086, 0.7183, 0.725], ["Si", 0.1767, 0.0745, 0.607], ["O", 0.0589, 0.4539, 0.8238], ["O", 0.3403, 0.4775, 0.8516], ["N", 0.514, 0.7187, 0.6385], ["Mg", 0.8226, 0.759, 0.7572], ["O", 0.2581, 0.9451, 0.8556], ["O", 0.9663, 0.9014, 0.5565], ["Mg", 0.4772, 0.5328, 0.6262], ["Si", 0.3252, 0.332, 0.8514], ["N", 0.3555, 0.2782, 0.899], ["Si", 0.1474, 0.6405, 0.9303], ["O", 0.7079, 0.7698, 0.4861], ["Mg", 0.3799, 0.0564, 0.8283], ["O", 0.6818, 0.7866, 0.8115], ["Si", 0.707, 0.5181, 0.7333], ["Mg", 0.8646, 0.3772, 0.5088], ["Mg", 0.4397, 0.9036, 0.9122], ["O", 0.0728, 0.1764, 0.6123], ["N", 0.1312, 0.6108, 0.4502], ["Si", 0.4385, 0.5932, 0.52], ["O", 0.0426, 0.9071, 0.8252], ["O", 0.6897, 0.3685, 0.9183], ["O", 0.1501, 0.839, 0.5119], ["O", 0.4617, 0.6778, 0.8122], ["O", 0.6843, 0.9874, 0.6127], ["N", 0.4298, 0.8635, 0.9748], ["O", 0.7358, 0.9197, 0.7259], ["Mg", 0.7584, 0.0617, 0.4888], ["O", 0.2883, 0.1234, 0.6381], ["Mg", 0.408, 0.8853, 0.7533], ["O", 0.5251, 0.1374, 0.5838], ["O", 0.7722, 0.0311, 0.9508], ["O", 0.9677, 0.4544, 0.4705], ["O", 0.2155, 0.5236, 0.9526], ["O", 0.5284, 0.5494, 0.48], ["O", 0.6486, 0.1668, 0.6987], ["Mg", 0.0148, 0.1207, 0.6708], ["O", 0.1701, 0.3837, 0.658], ["O", 0.8975, 0.6957, 0.8104], ["O", 0.5513, 0.2841, 0.7616], ["Mg", 0.8344, 0.4664, 0.6623], ["N", 0.9722, 0.8588, 0.7321], ["O", 0.962, 0.2988, 0.6832], ["O", 0.054, 0.6962, 0.9634], ["O", 0.7157, 0.7586, 0.5852], ["N", 0.289, 0.244, 0.8122], ["O", 0.5196, 0.049, 0.7535], ["O", 0.8215, 0.534, 0.9542], ["O", 0.4021, 0.3688, 0.4538], ["O", 0.9514, 0.5, 0.6187], ["O", 0.098, 0.3296, 0.8929], ["Si", 0.1046, 0.8136, 0.633], ["O", 0.2143, 0.2867, 0.4889], ["Mg", 0.75, 0.6105, 0.8252], ["O", 0.9806, 0.1771, 0.8131], ["N", 0.1814, 0.7517, 0.6724], ["Si", 0.9377, 0.5299, 0.5689], ["Mg", 0.9952, 0.1873, 0.9133], ["Mg", 0.7386, 0.2034, 0.9338], ["Mg", 0.222, 0.3355, 0.9384], ["Mg", 0.3418, 0.677, 0.8615], ["N", 0.4949, 0.8789, 0.5699], ["Si", 0.4129, 0.1466, 0.9194], ["Mg", 0.3711, 0.788, 0.6687], ["N", 0.8785, 0.9405, 0.4583], ["Si", 0.0593, 0.7877, 0.5478], ["N", 0.5162, 0.7737, 0.8824], ["N", 0.5411, 0.597, 0.5635], ["O", 0.1173, 0.2134, 0.966], ["Si", 0.184, 0.8712, 0.8192], ["O", 0.3643, 0.524, 0.6762], ["O", 0.678, 0.5092, 0.6265], ["Mg", 0.1562, 0.8914, 0.7182], ["O", 0.3536, 0.9497, 0.6958], ["N", 0.3146, 0.4992, 0.5215], ["Si", 0.5889, 0.0043, 0.5746], ["Mg", 0.6606, 0.6613, 0.6671], ["O", 0.0839, 0.0907, 0.46], ["O", 0.6606, 0.0026, 0.531], ["O", 0.3843, 0.4856, 0.756], ["O", 0.2371, 0.9158, 0.7744], ["O", 0.9079, 0.0942, 0.7325], ["Mg", 0.8707, 0.8543, 0.8406], ["O", 0.8947, 0.2627, 0.9607], ["O", 0.1168, 0.963, 0.6341], ["Mg", 0.6666, 0.7294, 0.9138], ["O", 0.0046, 0.9972, 0.9182], ["Mg", 0.0574, 0.3499, 0.6085], ["O", 0.7571, 0.3963, 0.7118], ["Mg", 0.6546, 0.9654, 0.7825], ["Mg", 0.0901, 0.0053, 0.5177], ["Si", 0.2994, 0.0848, 0.689], ["O", 0.4896, 0.9121, 0.8095], ["Mg", 0.9705, 0.6938, 0.6927], ["O", 0.2143, 0.0343, 0.5613], ["Mg", 0.1694, 0.9319, 0.9082], ["N", 0.6197, 0.675, 0.9742], ["N", 0.3876, 0.2038, 0.7065], ["Si", 0.3384, 0.3613, 0.5011], ["N", 0.7926, 0.6323, 0.7117], ["O", 0.7134, 0.5844, 0.8829], ["Mg", 0.1227, 0.5259, 0.5093], ["N", 0.795, 0.5133, 0.5489], ["N", 0.8906, 0.8674, 0.9815], ["O", 0.0779, 0.5773, 0.8904], ["O", 0.8191, 0.8447, 0.8989], ["O", 0.6349, 0.11, 0.4435]]}, "structure_after_r2scan": {"lattice_angstrom": [[11.106, 0.0, 0.0], [0.0, 11.106, 0.0], [0.0, 0.0, 32.223]], "sites_fractional": [["Si", 0.9872, 0.0011, 0.4269], ["Ge", 0.1897, 0.2151, 0.4353], ["Si", 0.0138, 0.5188, 0.4285], ["Ge", 0.2163, 0.7147, 0.4256], ["Si", 0.5147, 0.0152, 0.4294], ["Ge", 0.7342, 0.2298, 0.427], ["Si", 0.4847, 0.475, 0.4358], ["Ge", 0.7787, 0.8092, 0.4367], ["Si", 0.108, 0.371, 0.3871], ["Ge", 0.3655, 0.1271, 0.3934], ["Si", 0.1145, 0.8734, 0.3874], ["Ge", 0.3852, 0.6193, 0.391], ["Si", 0.6194, 0.3792, 0.3899], ["Ge", 0.8793, 0.1295, 0.3825], ["Si", 0.6234, 0.8804, 0.3874], ["Ge", 0.874, 0.6422, 0.3929], ["Si", 0.0016, 0.2516, 0.3413], ["Ge", 0.2469, 0.9992, 0.3462], ["Si", 0.9985, 0.7476, 0.3442], ["Ge", 0.2472, 0.4962, 0.3464], ["Si", 0.4962, 0.2499, 0.347], ["Ge", 0.7465, 0.9993, 0.3429], ["Si", 0.505, 0.7484, 0.346], ["Ge", 0.7492, 0.5066, 0.3476], ["Si", 0.1223, 0.125, 0.3016], ["Ge", 0.3778, 0.375, 0.3016], ["Si", 0.1223, 0.625, 0.3016], ["Ge", 0.3778, 0.875, 0.3016], ["Si", 0.6223, 0.125, 0.3016], ["Ge", 0.8778, 0.375, 0.3016], ["Si", 0.6223, 0.625, 0.3016], ["Ge", 0.8778, 0.875, 0.3016], ["Si", 0.0027, 0.0, 0.2585], ["Ge", 0.2472, 0.25, 0.2585], ["Si", 0.0027, 0.5, 0.2585], ["Ge", 0.2472, 0.75, 0.2585], ["Si", 0.5027, 0.0, 0.2585], ["Ge", 0.7472, 0.25, 0.2585], ["Si", 0.5027, 0.5, 0.2585], ["Ge", 0.7472, 0.75, 0.2585], ["Si", 0.1223, 0.375, 0.2154], ["Ge", 0.3778, 0.125, 0.2154], ["Si", 0.1223, 0.875, 0.2154], ["Ge", 0.3778, 0.625, 0.2154], ["Si", 0.6223, 0.375, 0.2154], ["Ge", 0.8778, 0.125, 0.2154], ["Si", 0.6223, 0.875, 0.2154], ["Ge", 0.8778, 0.625, 0.2154], ["Si", 0.0027, 0.25, 0.1723], ["Ge", 0.2472, 0.0, 0.1723], ["Si", 0.0027, 0.75, 0.1723], ["Ge", 0.2472, 0.5, 0.1723], ["Si", 0.5027, 0.25, 0.1723], ["Ge", 0.7472, 0.0, 0.1723], ["Si", 0.5027, 0.75, 0.1723], ["Ge", 0.7472, 0.5, 0.1723], ["Si", 0.1223, 0.125, 0.1292], ["Ge", 0.3778, 0.375, 0.1292], ["Si", 0.1223, 0.625, 0.1292], ["Ge", 0.3778, 0.875, 0.1292], ["Si", 0.6223, 0.125, 0.1292], ["Ge", 0.8778, 0.375, 0.1292], ["Si", 0.6223, 0.625, 0.1292], ["Ge", 0.8778, 0.875, 0.1292], ["Si", 0.0132, 0.9951, 0.0854], ["Ge", 0.2406, 0.2476, 0.084], ["Si", 0.9985, 0.5021, 0.0863], ["Ge", 0.2493, 0.7475, 0.0851], ["Si", 0.5046, 0.0022, 0.0871], ["Ge", 0.7469, 0.2515, 0.0826], ["Si", 0.5056, 0.4958, 0.0854], ["Ge", 0.7486, 0.7505, 0.0886], ["Si", 0.1031, 0.3728, 0.0409], ["Ge", 0.3845, 0.1256, 0.0427], ["Si", 0.1363, 0.8742, 0.038], ["Ge", 0.3907, 0.6303, 0.0433], ["Si", 0.6196, 0.3809, 0.036], ["Ge", 0.8897, 0.1211, 0.0438], ["Si", 0.6226, 0.872, 0.0464], ["Ge", 0.8744, 0.6286, 0.0446], ["Si", 0.9859, 0.2429, 0.9925], ["Ge", 0.3186, 0.9613, 0.9961], ["Si", 0.9873, 0.7616, 0.0027], ["Ge", 0.265, 0.4833, 0.0079], ["Si", 0.4747, 0.265, 0.9961], ["Ge", 0.7788, 0.9672, 0.0062], ["Si", 0.5166, 0.7523, 0.9997], ["Ge", 0.7165, 0.5528, 0.9975], ["O", 0.5641, 0.5357, 0.7085], ["O", 0.1569, 0.7638, 0.5846], ["O", 0.4271, 0.3431, 0.6075], ["Mg", 0.3301, 0.298, 0.6539], ["O", 0.7943, 0.2298, 0.4788], ["O", 0.2213, 0.7353, 0.9123], ["O", 0.3999, 0.7231, 0.508], ["Mg", 0.3103, 0.8512, 0.5404], ["O", 0.0326, 0.5086, 0.6985], ["Si", 0.7783, 0.4563, 0.9097], ["O", 0.01, 0.3973, 0.5484], ["O", 0.413, 0.2645, 0.5275], ["O", 0.2998, 0.0324, 0.9407], ["Si", 0.8639, 0.9446, 0.7104], ["Mg", 0.795, 0.2193, 0.7118], ["Mg", 0.9735, 0.0093, 0.7801], ["O", 0.4598, 0.049, 0.8836], ["O", 0.7944, 0.9999, 0.8121], ["Mg", 0.0822, 0.285, 0.7965], ["O", 0.4593, 0.9475, 0.4681], ["O", 0.5402, 0.3572, 0.8336], ["Mg", 0.5156, 0.3405, 0.8929], ["Si", 0.6292, 0.3328, 0.7947], ["Mg", 0.1854, 0.554, 0.6683], ["Si", 0.6575, 0.487, 0.5718], ["Si", 0.4926, 0.2683, 0.5699], ["O", 0.8169, 0.1504, 0.8789], ["Si", 0.5262, 0.7679, 0.8304], ["Mg", 0.4335, 0.4856, 0.8089], ["O", 0.9543, 0.7638, 0.633], ["O", 0.8566, 0.9862, 0.6613], ["Si", 0.8689, 0.9182, 0.9322], ["O", 0.3552, 0.3564, 0.9854], ["N", 0.99, 0.6381, 0.54], ["Mg", 0.3042, 0.2976, 0.7541], ["O", 0.6142, 0.348, 0.5607], ["N", 0.6823, 0.4699, 0.7801], ["Si", 0.5161, 0.1582, 0.7264], ["Si", 0.5587, 0.7411, 0.5877], ["Mg", 0.0412, 0.6243, 0.8118], ["O", 0.7308, 0.2282, 0.8037], ["O", 0.1255, 0.3175, 0.7379], ["Mg", 0.7952, 0.6902, 0.5301], ["Si", 0.8238, 0.1394, 0.8292], ["O", 0.1848, 0.7141, 0.8241], ["Si", 0.0303, 0.4388, 0.8713], ["Si", 0.4195, 0.5575, 0.7176], ["O", 0.9023, 0.3958, 0.8895], ["Mg", 0.8341, 0.8762, 0.6029], ["Mg", 0.5508, 0.841, 0.5031], ["O", 0.1495, 0.062, 0.7029], ["Si", 0.0639, 0.3649, 0.6957], ["N", 0.5162, 0.1893, 0.9522], ["Mg", 0.6686, 0.9979, 0.6683], ["O", 0.3976, 0.7012, 0.7235], ["Si", 0.1695, 0.0586, 0.604], ["O", 0.0341, 0.4502, 0.8216], ["O", 0.3147, 0.4644, 0.8548], ["N", 0.5051, 0.7091, 0.6356], ["Mg", 0.8088, 0.7446, 0.753], ["O", 0.2407, 0.9341, 0.854], ["O", 0.9606, 0.8839, 0.5532], ["Mg", 0.4697, 0.5211, 0.623], ["Si", 0.2723, 0.3203, 0.857], ["N", 0.3448, 0.2615, 0.8993], ["Si", 0.1396, 0.6288, 0.9312], ["O", 0.707, 0.7623, 0.4839], ["Mg", 0.3656, 0.0447, 0.8301], ["O", 0.6651, 0.7685, 0.8085], ["Si", 0.7011, 0.5001, 0.7289], ["Mg", 0.8604, 0.3695, 0.5063], ["Mg", 0.4468, 0.8894, 0.9132], ["O", 0.0641, 0.1593, 0.6083], ["N", 0.1327, 0.5968, 0.4475], ["Si", 0.4345, 0.5851, 0.5175], ["O", 0.027, 0.8941, 0.8221], ["O", 0.6765, 0.3538, 0.9135], ["O", 0.1473, 0.8252, 0.5091], ["O", 0.4469, 0.6549, 0.8131], ["O", 0.6758, 0.9757, 0.6106], ["N", 0.4272, 0.8547, 0.975], ["O", 0.7238, 0.9026, 0.7234], ["Mg", 0.7559, 0.0541, 0.4868], ["O", 0.2798, 0.1071, 0.6356], ["Mg", 0.3932, 0.8708, 0.7523], ["O", 0.5203, 0.1281, 0.5806], ["O", 0.7616, 0.0148, 0.9497], ["O", 0.9623, 0.4484, 0.468], ["O", 0.2104, 0.5129, 0.9527], ["O", 0.5274, 0.5397, 0.4786], ["O", 0.6336, 0.1472, 0.6959], ["Mg", 0.0056, 0.1022, 0.6671], ["O", 0.1618, 0.3669, 0.6555], ["O", 0.8826, 0.6858, 0.806], ["O", 0.5418, 0.2712, 0.7585], ["Mg", 0.8248, 0.4619, 0.6583], ["N", 0.961, 0.8432, 0.7289], ["O", 0.9531, 0.28, 0.6782], ["O", 0.048, 0.6843, 0.9647], ["O", 0.7099, 0.7481, 0.5827], ["N", 0.2624, 0.239, 0.8135], ["O", 0.5076, 0.034, 0.7525], ["O", 0.8125, 0.5113, 0.9547], ["O", 0.3997, 0.3626, 0.4512], ["O", 0.9463, 0.4873, 0.6157], ["O", 0.1288, 0.3329, 0.8828], ["Si", 0.097, 0.7977, 0.6303], ["O", 0.2086, 0.284, 0.4857], ["Mg", 0.7377, 0.5962, 0.8213], ["O", 0.961, 0.1651, 0.8124], ["N", 0.1716, 0.7355, 0.6701], ["Si", 0.933, 0.5173, 0.566], ["Mg", 0.9684, 0.1699, 0.9127], ["Mg", 0.7149, 0.1868, 0.9333], ["Mg", 0.2208, 0.3255, 0.9412], ["Mg", 0.3252, 0.6618, 0.862], ["N", 0.4911, 0.8689, 0.5662], ["Si", 0.4045, 0.134, 0.9199], ["Mg", 0.3617, 0.7725, 0.6674], ["N", 0.8774, 0.9363, 0.4561], ["Si", 0.0569, 0.7724, 0.545], ["N", 0.5133, 0.7559, 0.8818], ["N", 0.5351, 0.5893, 0.561], ["O", 0.0943, 0.2136, 0.9595], ["Si", 0.1687, 0.8587, 0.8177], ["O", 0.3571, 0.509, 0.6733], ["O", 0.6692, 0.5002, 0.6232], ["Mg", 0.1442, 0.8765, 0.716], ["O", 0.3429, 0.9349, 0.6939], ["N", 0.3115, 0.4909, 0.5189], ["Si", 0.5839, 0.9946, 0.5717], ["Mg", 0.6495, 0.6493, 0.6648], ["O", 0.083, 0.0849, 0.4571], ["O", 0.6602, 0.9939, 0.5292], ["O", 0.3686, 0.4676, 0.7531], ["O", 0.2224, 0.8989, 0.7724], ["O", 0.8936, 0.0798, 0.7301], ["Mg", 0.858, 0.8395, 0.8387], ["O", 0.8714, 0.2454, 0.961], ["O", 0.1085, 0.9474, 0.631], ["Mg", 0.6675, 0.7084, 0.9117], ["O", 0.9944, 0.984, 0.9171], ["Mg", 0.0467, 0.333, 0.6062], ["O", 0.7458, 0.3802, 0.7046], ["Mg", 0.6398, 0.9477, 0.7814], ["Mg", 0.0827, 0.9901, 0.5142], ["Si", 0.2883, 0.0699, 0.6867], ["O", 0.4723, 0.8925, 0.8088], ["Mg", 0.9618, 0.6804, 0.6894], ["O", 0.209, 0.0188, 0.5584], ["Mg", 0.1646, 0.9209, 0.9089], ["N", 0.6177, 0.666, 0.973], ["N", 0.375, 0.1881, 0.7052], ["Si", 0.335, 0.3541, 0.4982], ["N", 0.7847, 0.6159, 0.707], ["O", 0.7334, 0.566, 0.8804], ["Mg", 0.1179, 0.5099, 0.5061], ["N", 0.7893, 0.505, 0.5463], ["N", 0.8852, 0.8569, 0.9812], ["O", 0.0653, 0.5682, 0.892], ["O", 0.8126, 0.8283, 0.8979], ["O", 0.6308, 0.1046, 0.4421]]}, "definitions": "The barrier for holes is the channel's valence edge less the insulator's, and that for electrons is the insulator's conduction edge less the channel's. By our own rule, the glass's valence edge passes over one filled level for every 20 anions, which in oxides usually puts it 0.2 to 0.7 eV under the highest, and with nitrogen can put it further. Its conduction edge passes over up to as many empty levels that are spread over fewer than ten atoms.", "notes_on_the_results": {"why_null": "Most of this design's stacks have no gap, so charge can cross their interfaces and pin the line-up. The mean barriers are left null, as are those of each stack with no gap."}, "run_times": ["r²SCAN and HSE06 on the channel's crystal in our DFT code (8 atoms): 40 s on 16 vCPUs (AMD EPYC).", "melt, quench and vibrations of the glass with PET-MAD, 6 runs (125 atoms): 2,626 to 3,524 s each on 4 vCPUs (AMD EPYC).", "r²SCAN relaxation of the glass in our DFT code, 6 runs (125 atoms): 134 to 455 s each on 16 vCPUs (AMD EPYC, Intel Xeon).", "levels of the glass in our DFT code, once with HSE06 and twice with dielectric-dependent PBE0, 6 runs (125 atoms): 234 to 472 s each on 16 vCPUs (AMD EPYC, Intel Xeon).", "melt and quench of the insulator on the channel with PET-MAD, 10 runs (250 atoms): 728 to 2,242 s each on 16 vCPUs (AMD EPYC, Intel Xeon).", "r²SCAN relaxation of the stack in our DFT code, 10 runs (250 atoms): 148 to 385 s each on 16 vCPUs (AMD EPYC, Intel Xeon)."]}